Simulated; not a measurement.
{"formula": "Sr2BiAlO6", "space_group": "I4/m", "property": "refractive index and optical absorption", "method": {"name": "r²SCAN by independent particles, moved to HSE06's gap, without excitons, local fields, phonons or spin–orbit coupling", "program": "dft", "known_error": "In our tests on 54 crystals with direct gaps over 1.2 eV, it missed the refractive index measured below the gap by 3% on average, while Abbe numbers were about a quarter too high, and absorption near the edge was often only half the measured."}, "notes": ["If p, d or f levels of Bi form a band edge, spin–orbit coupling mixes them, which can brighten a weak or forbidden transition, though not one that parity forbids.", "The onsets share the error of HSE06's gap. In our tests on 150 semiconductors to which it gave 1 to 4 eV, HSE06 missed the measured gap by 0.3 eV on average, and was up to about 1 eV too narrow in ionic ones.", "The remaining notes are on the crystal's structure and ground state.", "The gap in r²SCAN is typically 20 to 30% too narrow, by our tests."], "structure": {"cell": {"a": 5.571, "c": 8.066}, "sites": [["Sr", "4d", 0, 0.5, 0.25], ["Bi", "2a", 0, 0, 0], ["Al", "2b", 0, 0, 0.5], ["O", "4e", 0, 0, 0.259], ["O", "8h", 0.2181, 0.3038, 0]], "relaxed_in": "r²SCAN", "starting_structure": "a calculated one from the Alexandria database"}, "values": {"refractive_index_at_long_wavelengths": 2.05, "electronic_permittivity": 4.19, "refractive_index_at_589_nm": 2.15, "refractive_index_at_589_nm_by_polarisation": {"across c": 2.15, "along c": 2.13}, "birefringence_at_long_wavelengths": 0.009, "birefringence_at_589_nm": 0.019, "abbe_number": null, "onset_of_direct_absorption_at_1_per_μm_eV": 2.87, "onset_above_band_gap_eV": 0.57, "onset_of_direct_absorption_at_10_per_μm_eV": 3.15, "direct_absorption_at_589_nm_per_μm": 0, "efficiency_of_an_ideal_solar_cell_0.5_μm_thick_by_direct_absorption_percent": 5.0}, "ground_state": {"method": "r²SCAN", "program": "dft", "energy_above_hull_meV_per_atom": 23, "magnetic_order": "none"}, "notes_on_the_results": {"notes": ["Every transition is moved up by 0.91 eV, which makes the least direct gap 2.30 eV, as in HSE06. That is also its band gap.", "The transition across r²SCAN's least direct gap, at Γ, is forbidden or nearly so: its Kane energy 2|p|²/m is under 0.01 eV. The first transition at that point whose mean Kane energy is 1 eV or more lies 0.58 eV higher.", "Direct absorption that is under 1 per μm, but can still matter in a thick piece, begins at the least direct gap of 2.30 eV.", "The polarisations' onsets lie close together: their spread, from where one reaches 1 per μm to where all do, is 0.03 eV.", "Up to 9 eV, the mean ε₂, smoothed by 0.1 eV, has a peak of 2.5 at 4.3 eV.", "The mean index rises by 0.1102 from 656 to 486 nm, for an Abbe number of 10.4, which doesn't count, since the crystal absorbs at or near those wavelengths.", "Sunlight (AM1.5G) offers 9.0 mA/cm² above the band gap of 2.30 eV, of which a film 500 nm thick on a mirror, with no reflection at its front, absorbs 2.8. With only the radiative loss of a perfect absorber with that gap, a film's efficiency would be 5.0%."]}, "run_times": {"this_property": ["HSE06 single point with band energies (10 atoms, 5×5×5 k-mesh, bands at 6 k-points): 13 s on 16 vCPUs (AMD EPYC).", "r²SCAN single point with independent-particle optics (10 atoms, 5×5×5 k-mesh, 76 bands, k·p interpolation between the k-points): 29 s on 4 vCPUs (AMD EPYC).", "r²SCAN single point with independent-particle optics (10 atoms, 5×5×5 k-mesh, 1 k-point for the optics, 24 empty bands): 7 s on 4 vCPUs (AMD EPYC).", "Together these used 5.9 vCPU-minutes."]}}